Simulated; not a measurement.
{"formula": "SrMg2ZnGe", "space_group": "I4mm", "property": "Bader charges", "method": {"name": "r²SCAN, with Bader's analysis of the density", "program": "our DFT code", "known_error": "In our tests on over 100 crystals, our DFT code's and VASP's mean charges of an element differed by 0.01 e in the median, and by about 0.3 e at most, in perchlorates, where our DFT code's match a calculation with all the electrons."}, "notes": ["A Bader charge is not an oxidation state: in a salt it's usually smaller, and in an alloy it also counts how the atoms share the space.", "Our own script averages the atoms' charges, and gives any maximum of the density on a bond between two like atoms of a non-metal or metalloid to those atoms.", "Electrons between the atoms, as in an electride, count as an atom's unless the density has a maximum there."], "structure": {"cell": {"a": 4.439, "c": 11.889}, "sites": [["Sr", "2a", 0, 0, 0], ["Mg", "4b", 0, 0.5, 0.2411], ["Zn", "2a", 0, 0, 0.39], ["Ge", "2a", 0, 0, 0.6012]], "relaxed_in": "r²SCAN", "starting_structure": "a calculated one from the Open Quantum Materials Database"}, "values": {"mean_charges_e": {"Sr": 1.36, "Mg": 1.37, "Zn": -1.74, "Ge": -2.36}, "mean_basin_volumes_Å3": {"Sr": 20.6, "Mg": 8.9, "Zn": 37.4, "Ge": 41.4}}, "ground_state": {"method": "r²SCAN", "program": "our DFT code", "energy_above_hull_meV_per_atom": 30, "magnetic_order": "none"}, "run_times": {"this_property": ["Our DFT code, r²SCAN single point with Bader charges (5 atoms, 864 k-points): 20 s on 4 vCPUs (AMD EPYC)."]}}